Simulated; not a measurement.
{"formula": "TiSi", "space_group": "Cmcm", "property": "surface energy and work function", "of": {"face": "(0 1 0)", "termination": "Ti, with Si at 0.57 Å beneath it as cut"}, "method": {"name": "r²SCAN on a slab", "program": "dft", "known_error": "In our r²SCAN tests, work functions were 0.2 eV too low on average and up to 0.7 (37 faces of 16 crystals), and five elements' mean surface energies within 21% of measurement; compounds' are untested."}, "notes": ["The surface stress is rough: in our test on one face of a metal, it went from 0.8 to 1.9 N/m with the mesh and the thickness.", "The cut breaks 31.7 Ti–Ti (3.20 Å) and 15.9 Ti–Si (2.56 Å) bonds per nm², for the two new faces together.", "The slab is bare and stoichiometric. A learned potential (PET-OMat) chose its cut and starting positions, from which r²SCAN relaxed it. A reconstruction may have been missed, and no other thickness was tried."], "values": {"surface_energy_J_per_m2": 2.05, "work_function_eV": 3.49, "tensile_surface_stress_averaged_over_directions_N_per_m": -0.3, "outer_atoms_move_out_from_slab_middle_A": {"Ti": -0.2}}, "structure": {"cell": {"a": 3.509, "b": 9.358, "c": 3.593}, "sites": [["Ti", "4c", 0, 0.144, 0.25], ["Si", "4c", 0, 0.4171, 0.25]], "relaxed_in": "r²SCAN", "starting_structure": "a calculated one from the Alexandria database", "slab": {"atoms": 12, "thickness_A": 14.0, "surface_cell": {"a": 3.51, "b": 3.59, "gamma": 90.0}}}, "ground_state": {"method": "r²SCAN", "program": "dft", "energy_above_hull_meV_per_atom": 0, "magnetic_order": "none"}, "run_times": {"this_property": ["The learned potential PET-OMat, first guess at the structure, which DFT may not use (4 atoms): 9 s on 4 vCPUs (AMD EPYC).", "The learned potential PET-OMat, screening and relaxations of candidate slabs, 3 runs (at most 112 atoms): from 28 s (1 face) to 93 s (13 faces) on 16 vCPUs (AMD EPYC), summing to 2.5 min.", "r²SCAN relaxation in a fixed cell, 3 runs (cell with vacuum): from 13 s (12 atoms, 121 k-points, 4 steps) to 31 s (24 atoms, 64 k-points, 5 steps) on 16 vCPUs (AMD EPYC), summing to 60 s.", "r²SCAN single point, 3 runs (cell with vacuum): from 12 s (12 atoms, 256 k-points) to 30 s (24 atoms, 121 k-points) on 16 vCPUs (AMD EPYC), summing to 59 s.", "r²SCAN single point, 3 runs (4 atoms): from 25 s (4,864 k-points) to 41 s (3,267 k-points) on 4 vCPUs (AMD EPYC), summing to 95 s.", "Together these used 79 vCPU-minutes.", "These runs were for 3 cuts of its faces together."]}}